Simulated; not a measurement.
{"formula": "SrScB12", "space_group": "P4/mmm", "property": "optical response and colour of a metal", "method": {"name": "r²SCAN", "program": "dft", "known_error": "In our tests on 21 metals, its reflectance near 633 nm missed the measured one by 4 percentage points in the median, but by 19 to 28 in copper, TiN and AuAl₂, and in an earlier test by 38 in VN."}, "notes": ["The spectrum is that of independent particles, without local fields or spin–orbit coupling. The free electrons' damping isn't calculated, but taken as 0.1 eV. The transitions between bands are smeared by 0.1 eV, and their lifetimes, which would smooth peaks and dips, are left out.", "A reflectance is a flat surface's at normal incidence, and the colour is that of its mirror reflection in daylight. They and ε are means over polarisations. The film is free-standing and has that mean ε, and the sunlight is AM1.5G. The sphere is far smaller than the wavelength, and a value for a range is a mean over photon energy.", "The lowest plasmon is taken as the first energy at which ε₁ rises through zero with an ε₂ under 2, or under 5 if that zero is sharp. The strongest peak of energy loss can lie far higher."], "structure": {"cell": {"a": 4.119, "c": 8.242}, "sites": [["Sr", "1a", 0, 0, 0], ["Sc", "1b", 0, 0, 0.5], ["B", "2h", 0.5, 0.5, 0.1029], ["B", "2h", 0.5, 0.5, 0.4019], ["B", "8t", 0.2005, 0.5, 0.2546]], "relaxed_in": "r²SCAN", "starting_structure": "a calculated one from the Alexandria database"}, "values": {"unscreened_plasma_energy_of_free_electrons_eV": 3.07, "least_unscreened_plasma_energy_over_polarisations_eV": 2.3, "polarisation_of_plasmon_and_onset": "across c", "lowest_plasmon_eV": 1.16, "interband_onset_eV": null, "width_of_clear_window_above_plasmon_eV": 0.37, "reflectance_percent": {"450 nm": 32, "550 nm": 32, "633 nm": 30, "650 nm": 29}, "permittivity_at_633_nm": {"ε1": 9.5, "ε2": 5.2}, "interband_ε2": {"0.5 eV": 7.9, "0.75 eV": 1.2, "1 eV": 1.1, "1.25 eV": 6.5, "1.5 eV": 3.8, "2 eV": 5.5, "3 eV": 6.5, "5 eV": 8.4}, "colour_CIELAB": {"L*": 63, "a*": -1, "b*": 1, "C*": 2}, "sunlight_absorbed_by_an_opaque_piece_percent": 65, "daylight_through_a_10_nm_film_percent": 47, "width_of_hyperbolic_range_eV": 0.47, "absorption_of_a_small_sphere_in_water_um2_per_um3": {"400 to 700 nm": 11, "700 to 1350 nm": 10}, "mean_interband_ε2_from_800_to_2500_nm": 3.3}, "ground_state": {"method": "r²SCAN", "program": "dft", "energy_above_hull_meV_per_atom": 72, "magnetic_order": "none"}, "notes_on_the_results": {"notes": ["The free electrons' plasma energy is 3.07 eV (3.4 across c and 2.3 along c). The plasmon is given for light polarised across c, where the crystal conducts best. With the transitions between bands, the lowest plasmon lies at 1.16 eV, where that polarisation's ε₁ rises through zero and ε₂, with the free electrons' part, is 1.1. By axis, the lowest plasmons are: 1.16 eV across c and 0.59 eV along c.", "Up to 8 eV, the mean ε₂ of the transitions between bands has local peaks of 6.6 at 1.2 eV, 7.9 at 2.7 eV and 10 at 4.6 eV. For light polarised across c, the ε₂ of the transitions between bands is already over 1 at 0.3 eV, the lowest energy that is looked at, so no onset is given. But it falls under 1 higher up. Counting only energies below 5 eV, it stays there longest from 0.85 eV, and that stretch ends at 1.53 eV. It stays under 1 from the plasmon up to 1.53 eV, which is a clear window of 0.37 eV.", "Between 0.5 and 5 eV, a small sphere of it in water absorbs with its most prominent peak at 1.03 eV, where its cross-section for each volume is 50 μm² per μm³ and ε is −3.5 + 1.5i for the polarisation that absorbs most. The sphere's plasmon needs ε₁ near −3.5 and a small ε₂.", "From 0.64 eV to 1.11 eV the crystal is hyperbolic: ε₁ is negative for one polarisation and positive for another, and in both larger in size than ε₂. The loss matters least at 0.80 eV, where ε is −14 + 3.5i across c and 8.9 + 1.1i along c. Its lower end is set by the positive ε₁, and just beyond it ε is 2.2 + 2.2i along c. Its upper end is set by the negative ε₁, and just beyond it ε is −0.96 + 1.2i across c."]}, "run_times": {"this_property": ["r²SCAN single point with independent-particle optics (14 atoms, 432 k-points, 87 bands, k·p interpolation between the k-points): 59 s on 4 vCPUs (Intel Xeon)."]}}